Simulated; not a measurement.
{"material": "amorphous SiO₂/largely crystalline HfO₂ with an oxide layer of 75% Mg and 25% Ge", "family": "dipole layers between amorphous silica and largely crystalline hafnia", "design": {"dopant": "Ge", "codopant": "Mg", "share": 75}, "added_cations_1e14_per_cm2": {"Ge": 1.81, "Mg": 5.44}, "method": "Learned potentials made this structure. NEP89 quenched the two films, and PET-MAD relaxed them, and then, with every mass set to 25 u, melted the middle of the stack at 5000 K, held it at 3200 K for 4.5 ps, cooled it to 1400 K in 9 ps and then to 100 K, and relaxed it. r²SCAN at 500 eV (PAW, Γ point, dipole correction) then relaxed it for up to 12 steps, towards 0.12 eV/Å. Atoms tagged 0 stayed where the potentials put them, and those tagged 2 moved as one body. The undoped stacks' and crystalline oxides' values were calculated beforehand in the DFT code, with the same PAW files. A threshold shift is the vacuum step of a blank, which is the same stack with a layer of HfO₂, less this stack's.", "check_against_measurements": "This method missed its check: for six elements, differences between mean shifts were 0.32 V off, where 0.25 was allowed and predicting no change gives 0.44. That supports a large change's direction, and not its size. The other quantities are unchecked. No measured shift was compared for Ge.", "limits": "There is no silicon channel, gate metal or fixed charge, and the layer was put at the interface by hand. The potentials have no explicit long-range electrostatics. PET-MAD's energies favour large dipoles more than r²SCAN's do, so it probably exaggerates differences between layers. The slab's free faces can set its gap. The melt's height is fixed by an assumed volume for each oxide, which the added thickness mostly repeats.", "note": "This is one small glass. Its step scatters from glass to glass by 0.6 to 1.2 V, depending on the layer, so only the mean of many is a prediction. A state's shares are as the DFT code divides it among the atoms, and another division would give other shares.", "zero_of_the_shifts": "The blank only adds HfO₂ to HfO₂, which should shift nothing, yet its vacuum step lies 0.26 ± 0.05 V from that of the stack with no layer, for an unknown cause. So the zero of these shifts is unsure by about that much, and those from the blank were mostly more negative than the measured ones.", "threshold_shift_of_all_cells_V": {"mean": -0.305, "standard_error": 0.086, "cells": 127, "mean_from_the_stack_with_no_layer": -0.042}, "r2SCAN": {"vacuum_step_hafnia_less_silica_eV": -0.72, "slab_gap_eV": 4.288, "highest_filled_state_shares": {"Si": 0.0, "O": 0.95, "Hf": 0.05, "Mg": 0.0, "Ge": 0.0}, "lowest_empty_state_shares": {"Si": 0.04, "O": 0.59, "Hf": 0.21, "Mg": 0.11, "Ge": 0.05}, "threshold_shift_V": -0.684, "largest_force_left_eV_per_angstrom": 0.146, "dopants": {"Ge": {"effective_coordination_number": 3.96, "oxygen_bond_angstrom": 1.751, "share_of_its_oxygens_on_Si": 0.12, "share_of_its_oxygens_on_Hf": 0.62}, "Mg": {"effective_coordination_number": 4.12, "oxygen_bond_angstrom": 2.022, "share_of_its_oxygens_on_Si": 0.15, "share_of_its_oxygens_on_Hf": 0.75}}, "Si_O_Si_bridges": 45, "oxygens_on_one_Si": 6, "O_O_bonds": 0}, "structure_from_the_learned_potentials": {"cell_angstrom": [10.5, 10.5, 28.0], "elements": "Si O Si O O Si Si O Si O O O O Si O Si O O O O Si O Si O O Si Si Si O O O O Si O O Si O O O Si O O O Si O Si O O O O O O O Si Si O O O O O O O Si Si Si O Si O O Si O O O Hf O O O Hf Hf O Hf O O O O O O O O O O Hf O O O Hf O O O Hf O O O O O Hf O O O Hf O Hf O Hf Hf O Hf O O O O O Hf Hf O Hf Hf O O O Hf O Hf Hf O O Hf O O O Hf O Hf Hf O Mg O O O O O Mg Mg O O Mg Mg O O Ge Mg Ge", "tags": "000011000110111111111010000111101010110101001101010011001110000000001100122111212212122122211111112122112221221221221211122211112212211221222111111111111111111111", "positions_angstrom": [[4.75, 7.036, 8.492], [2.42, 5.132, 5.746], [0.911, 1.338, 6.011], [9.968, 1.146, 5.242], [5.571, 0.839, 11.723], [7.284, 5.587, 9.163], [4.015, 5.354, 6.123], [6.361, 6.863, 8.702], [9.177, 10.267, 5.675], [10.238, 7.876, 9.735], [3.161, 1.876, 11.396], [8.077, 5.046, 7.844], [2.189, 3.901, 12.779], [4.202, 0.736, 10.872], [6.193, 4.67, 9.953], [0.15, 7.907, 11.317], [2.738, 4.276, 10.209], [0.985, 9.198, 14.163], [4.509, 0.83, 9.282], [2.07, 8.914, 9.15], [1.586, 4.744, 9.207], [4.184, 5.686, 7.732], [2.937, 8.503, 10.452], [8.884, 2.545, 7.956], [4.571, 6.675, 5.335], [6.017, 2.934, 6.098], [1.333, 4.062, 6.339], [6.962, 1.545, 11.256], [1.786, 7.93, 11.475], [6.54, 5.738, 12.465], [3.489, 9.82, 11.223], [9.097, 10.41, 7.315], [9.687, 5.113, 11.117], [2.568, 8.235, 5.354], [0.299, 1.123, 12.223], [8.727, 3.839, 6.983], [8.229, 0.751, 11.841], [7.004, 1.343, 9.628], [7.56, 3.459, 5.894], [6.581, 6.55, 13.956], [10.188, 4.301, 6.346], [7.006, 3.071, 11.784], [1.618, 2.688, 5.505], [0.97, 7.788, 8.707], [1.64, 6.321, 8.831], [9.726, 0.357, 11.348], [4.386, 8.223, 7.431], [6.592, 0.471, 15.125], [6.209, 0.022, 7.35], [9.82, 0.626, 9.741], [0.701, 8.116, 7.172], [10.209, 9.089, 5.154], [0.167, 4.53, 9.959], [3.162, 3.53, 11.559], [6.171, 10.5, 5.72], [0.667, 1.459, 7.61], [8.424, 5.752, 10.307], [4.626, 4.038, 11.925], [4.09, 7.466, 9.945], [5.818, 1.536, 5.259], [7.659, 10.104, 5.144], [1.819, 3.884, 7.861], [4.148, 8.184, 5.809], [5.887, 1.155, 8.46], [1.2, 8.951, 5.868], [4.926, 4.071, 5.706], [9.696, 1.158, 8.2], [5.078, 9.391, 5.219], [9.51, 4.115, 12.341], [6.131, 4.442, 11.573], [1.77, 10.483, 5.88], [5.759, 2.565, 7.669], [6.89, 7.874, 19.181], [4.337, 2.47, 22.431], [0.337, 9.474, 20.843], [8.753, 2.166, 17.237], [2.716, 4.423, 15.573], [5.401, 9.584, 18.712], [7.003, 7.72, 21.328], [1.429, 1.934, 14.484], [4.34, 5.969, 22.43], [3.194, 0.721, 22.853], [1.623, 9.733, 16.998], [5.636, 7.719, 22.801], [4.297, 2.734, 14.528], [0.339, 5.972, 20.843], [5.587, 9.473, 20.845], [4.176, 0.77, 19.215], [0.384, 4.22, 22.798], [8.113, 2.47, 21.04], [8.115, 5.97, 21.038], [0.209, 5.816, 18.805], [6.575, 4.135, 19.233], [9.512, 0.206, 18.348], [1.317, 5.924, 17.209], [3.013, 7.007, 17.592], [9.655, 7.659, 18.555], [1.435, 0.622, 19.228], [8.443, 4.22, 22.851], [8.177, 4.061, 16.806], [5.584, 2.471, 20.844], [3.195, 7.721, 22.852], [3.228, 7.842, 15.798], [7.446, 5.939, 17.237], [0.334, 2.469, 20.84], [9.589, 2.469, 22.427], [3.193, 4.221, 22.856], [6.553, 9.193, 16.978], [5.635, 4.219, 22.8], [9.591, 9.469, 22.431], [4.28, 10.228, 16.962], [9.588, 5.969, 22.428], [0.387, 0.721, 22.8], [4.809, 4.119, 15.911], [1.752, 4.22, 21.327], [2.865, 9.471, 21.041], [2.856, 0.978, 17.747], [5.587, 5.97, 20.843], [4.236, 5.431, 17.549], [5.903, 5.415, 14.926], [3.39, 10.184, 14.452], [8.445, 0.722, 22.855], [4.339, 9.471, 22.43], [7.002, 0.72, 21.329], [9.023, 8.999, 16.175], [0.384, 9.344, 18.685], [8.212, 0.407, 16.334], [3.893, 2.756, 17.561], [2.862, 2.471, 21.042], [2.866, 5.969, 21.041], [5.614, 2.427, 18.738], [5.635, 0.722, 22.802], [1.752, 0.72, 21.326], [5.269, 9.605, 15.248], [4.357, 7.896, 18.711], [8.114, 9.471, 21.047], [1.754, 7.72, 21.327], [1.546, 4.318, 19.277], [8.445, 7.718, 22.854], [0.386, 7.722, 22.799], [7.001, 4.22, 21.327], [9.54, 4.228, 18.369], [7.971, 7.791, 17.456], [10.296, 2.169, 18.623], [9.865, 9.231, 11.879], [9.561, 9.287, 14.301], [8.154, 6.839, 14.247], [9.274, 0.709, 14.745], [10.199, 6.493, 11.979], [9.174, 3.969, 15.126], [6.347, 3.131, 16.805], [1.821, 0.418, 13.256], [5.788, 6.011, 18.829], [5.81, 7.975, 14.158], [1.65, 7.655, 19.158], [10.004, 2.352, 13.875], [9.28, 5.365, 13.816], [1.244, 2.32, 17.351], [6.741, 0.779, 19.042], [2.216, 9.196, 15.37], [2.237, 4.053, 17.451], [2.606, 3.177, 14.359]]}, "structure_after_r2SCAN": {"cell_angstrom": [10.5, 10.5, 28.0], "elements": "Si O Si O O Si Si O Si O O O O Si O Si O O O O Si O Si O O Si Si Si O O O O Si O O Si O O O Si O O O Si O Si O O O O O O O Si Si O O O O O O O Si Si Si O Si O O Si O O O Hf O O O Hf Hf O Hf O O O O O O O O O O Hf O O O Hf O O O Hf O O O O O Hf O O O Hf O Hf O Hf Hf O Hf O O O O O Hf Hf O Hf Hf O O O Hf O Hf Hf O O Hf O O O Hf O Hf Hf O Mg O O O O O Mg Mg O O Mg Mg O O Ge Mg Ge", "tags": "000011000110111111111010000111101010110101001101010011001110000000001100122111212212122122211111112122112221221221221211122211112212211221222111111111111111111111", "positions_angstrom": [[4.75, 7.036, 8.492], [2.42, 5.132, 5.746], [0.911, 1.338, 6.011], [9.968, 1.146, 5.242], [5.597, 0.551, 11.654], [7.311, 5.614, 9.161], [4.015, 5.354, 6.123], [6.361, 6.863, 8.702], [9.177, 10.267, 5.675], [10.238, 7.843, 9.705], [3.408, 2.008, 11.227], [8.077, 5.046, 7.844], [2.18, 3.688, 12.728], [4.225, 0.7, 10.819], [6.328, 4.621, 10.001], [0.135, 7.848, 11.292], [2.738, 4.379, 10.214], [0.977, 8.679, 14.019], [4.52, 0.72, 9.228], [2.056, 8.939, 9.124], [1.59, 4.78, 9.185], [4.184, 5.686, 7.732], [2.912, 8.527, 10.425], [8.884, 2.545, 7.956], [4.571, 6.675, 5.335], [6.017, 2.934, 6.098], [1.333, 4.062, 6.339], [6.934, 1.389, 11.262], [1.775, 7.928, 11.434], [6.862, 5.46, 12.577], [3.338, 9.89, 11.226], [9.097, 10.41, 7.315], [9.651, 5.154, 11.03], [2.568, 8.235, 5.354], [0.328, 0.893, 12.248], [8.727, 3.839, 6.983], [8.233, 0.678, 11.855], [7.0, 1.329, 9.626], [7.56, 3.459, 5.894], [6.59, 6.206, 14.052], [10.188, 4.301, 6.346], [6.794, 2.871, 11.855], [1.618, 2.688, 5.505], [0.97, 7.788, 8.707], [1.692, 6.348, 8.791], [9.708, 0.25, 11.337], [4.386, 8.223, 7.431], [6.616, 0.074, 15.228], [6.209, 0.022, 7.35], [9.808, 0.613, 9.739], [0.701, 8.116, 7.172], [10.209, 9.089, 5.154], [0.146, 4.588, 9.868], [3.231, 3.605, 11.521], [6.171, 10.5, 5.72], [0.667, 1.459, 7.61], [8.457, 5.933, 10.234], [4.612, 4.312, 11.94], [4.102, 7.522, 9.939], [5.818, 1.536, 5.259], [7.659, 10.104, 5.144], [1.819, 3.884, 7.861], [4.148, 8.184, 5.809], [5.887, 1.155, 8.46], [1.2, 8.951, 5.868], [4.926, 4.071, 5.706], [9.696, 1.158, 8.2], [5.078, 9.391, 5.219], [9.325, 4.049, 12.088], [6.179, 4.342, 11.602], [1.77, 10.483, 5.88], [5.759, 2.565, 7.669], [6.947, 7.228, 18.958], [4.412, 1.766, 22.219], [0.412, 8.77, 20.631], [8.815, 1.57, 17.195], [2.789, 3.843, 15.454], [5.437, 8.86, 18.507], [7.078, 7.016, 21.116], [1.566, 1.424, 14.382], [4.415, 5.265, 22.218], [3.269, 0.017, 22.641], [1.643, 9.103, 16.782], [5.711, 7.014, 22.589], [4.369, 2.315, 14.19], [0.414, 5.268, 20.631], [5.663, 8.768, 20.632], [4.262, 0.079, 19.015], [0.459, 3.516, 22.586], [8.188, 1.766, 20.828], [8.191, 5.266, 20.826], [0.261, 5.168, 18.627], [6.665, 3.408, 19.009], [9.557, -0.311, 18.443], [1.359, 5.222, 17.029], [3.017, 6.349, 17.367], [9.629, 6.888, 18.426], [1.515, -0.09, 19.025], [8.519, 3.516, 22.639], [8.156, 3.412, 16.785], [5.66, 1.767, 20.632], [3.271, 7.017, 22.64], [3.155, 7.136, 15.55], [7.343, 5.234, 17.128], [0.409, 1.765, 20.628], [9.664, 1.765, 22.215], [3.268, 3.517, 22.644], [6.631, 8.509, 16.729], [5.71, 3.515, 22.588], [9.667, 8.765, 22.219], [4.273, 9.467, 16.81], [9.663, 5.265, 22.216], [0.462, 0.017, 22.588], [4.85, 3.546, 15.727], [1.827, 3.516, 21.115], [2.941, 8.767, 20.829], [2.869, 0.293, 17.578], [5.663, 5.266, 20.631], [4.217, 4.73, 17.411], [5.786, 5.055, 14.857], [3.4, 9.646, 14.317], [8.521, 0.018, 22.643], [4.414, 8.766, 22.218], [7.077, 0.016, 21.117], [9.319, 8.476, 16.472], [0.281, 8.667, 18.369], [8.186, -0.199, 16.527], [3.94, 2.049, 17.329], [2.938, 1.767, 20.83], [2.941, 5.265, 20.829], [5.633, 1.73, 18.506], [5.711, 0.018, 22.59], [1.827, 0.016, 21.114], [5.32, 9.21, 15.111], [4.426, 7.164, 18.484], [8.189, 8.767, 20.835], [1.829, 7.016, 21.114], [1.55, 3.546, 19.075], [8.52, 7.013, 22.642], [0.461, 7.018, 22.587], [7.076, 3.516, 21.114], [9.55, 3.623, 18.282], [7.98, 7.062, 17.239], [10.423, 1.607, 18.522], [9.789, 9.127, 11.806], [9.632, 8.716, 14.508], [8.123, 6.428, 14.649], [9.277, 0.072, 14.898], [10.236, 6.435, 11.946], [9.11, 3.368, 15.039], [6.353, 2.515, 16.603], [1.82, -0.107, 13.136], [5.788, 5.325, 18.626], [5.87, 7.636, 13.987], [1.675, 7.016, 18.914], [10.074, 1.696, 14.181], [8.947, 4.802, 13.777], [1.295, 1.65, 17.155], [6.809, 0.085, 18.585], [2.265, 8.568, 15.171], [2.331, 3.374, 17.293], [2.656, 2.723, 14.141]]}, "run_times": ["melt and quench of 2 cells with the learned potential PET-MAD, 64 runs (162 atoms): 1,965 to 5,062 s each on 4 vCPUs (AMD EPYC, Intel Xeon).", "r²SCAN relaxation, 128 runs (162 atoms): 95 to 1,274 s each on 16 vCPUs (AMD EPYC, Intel Xeon).", "HSE06 single point, 3 runs (162 atoms): 422 to 584 s each on 16 vCPUs (AMD EPYC)."]}